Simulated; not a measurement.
{"formula": "Ti3SnO7", "space_group": "P2_1/m", "property": "refractive index and optical absorption", "method": {"name": "r²SCAN by independent particles, moved to HSE06's gap, without excitons, local fields, phonons or spin–orbit coupling", "program": "dft", "known_error": "In our tests on 54 crystals with direct gaps over 1.2 eV, it missed the refractive index measured below the gap by 3% on average, while Abbe numbers were about a quarter too high, and absorption near the edge was often only half the measured."}, "notes": ["The onsets share the error of HSE06's gap. In our tests on 25 oxides of early transition metals to which it gave 2 to 4 eV, HSE06 missed the measured gap, mostly an edge of absorption, by 0.4 eV on average, and was usually too wide.", "Coordinates of k are in the reciprocal axes of the conventional cell.", "The remaining notes are on the crystal's structure and ground state.", "The gap in r²SCAN is typically 20 to 30% too narrow, by our tests."], "values": {"refractive_index_at_long_wavelengths": 2.4, "electronic_permittivity": 5.76, "refractive_index_at_589_nm": 2.53, "refractive_index_at_589_nm_by_polarisation": {"nearly perpendicular to the ab plane": 2.47, "along b": 2.54, "at 3° from a": 2.59}, "birefringence_at_long_wavelengths": 0.084, "birefringence_at_589_nm": 0.117, "abbe_number": null, "onset_of_direct_absorption_at_1_per_μm_eV": 2.76, "onset_above_band_gap_eV": 0.24, "onset_of_direct_absorption_at_10_per_μm_eV": 3.6, "direct_absorption_at_589_nm_per_μm": 0, "efficiency_of_an_ideal_solar_cell_0.5_μm_thick_by_direct_absorption_percent": 7.1}, "structure": {"cell": {"a": 6.561, "b": 3.779, "c": 10.748, "beta": 97.94}, "sites": [["Ti", "2e", 0.0485, 0.25, 0.3951], ["Ti", "2e", 0.1942, 0.25, 0.0649], ["Ti", "2e", 0.7497, 0.25, 0.156], ["Sn", "2e", 0.5007, 0.25, 0.6385], ["O", "2e", 0.0688, 0.25, 0.2169], ["O", "2e", 0.2397, 0.25, 0.8818], ["O", "2e", 0.3422, 0.25, 0.4505], ["O", "2e", 0.458, 0.25, 0.1235], ["O", "2e", 0.7484, 0.25, 0.3271], ["O", "2e", 0.8567, 0.25, 0.9806], ["O", "2e", 0.9684, 0.25, 0.5727]], "relaxed_in": "r²SCAN", "starting_structure": "a guess, made by putting other elements into another crystal's structure, and relaxing or resizing it with learned potentials"}, "ground_state": {"method": "r²SCAN", "program": "dft", "energy_above_hull_meV_per_atom": 36, "magnetic_order": "none"}, "notes_on_the_results": {"notes": ["Every transition is moved up by 0.81 eV, which makes the least direct gap 2.70 eV, as in HSE06. The band gap in HSE06 is 2.53 eV, and without phonons nothing is absorbed between the two.", "The transition across r²SCAN's least direct gap, at a point near k = (0.01, 0.39, 0.48), is weak: its Kane energy 2|p|²/m is 0.03 eV, as a mean over polarisations. The first transition at that point whose mean Kane energy is 1 eV or more lies 2.69 eV higher.", "Some polarisation reaches 1 per μm at 2.71 eV, and at 3.11 eV all of them do, a spread of 0.40 eV. The first polarisation lies at 30° from c and the last nearly perpendicular to the ab plane, 43° apart.", "Up to 10 eV, the mean ε₂, smoothed, has peaks of 1.3 at 3.3 eV, 9.1 at 5.4 eV and 8.1 at 8.1 eV.", "The mean index rises by 0.1336 from 656 to 486 nm, for an Abbe number of 11.5, which doesn't count, since the crystal absorbs at or near those wavelengths.", "Sunlight (AM1.5G) offers 5.9 mA/cm² above the band gap of 2.53 eV, of which a film 500 nm thick on a mirror, with no reflection at its front, absorbs 3.5 by direct transitions. With only the radiative loss of a perfect absorber with that gap, a film's efficiency would be 7.1%."]}, "run_times": {"this_property": ["HSE06 single point with band energies (22 atoms, 36 k-points, bands at 6 k-points): 36 s on 16 vCPUs (AMD EPYC).", "r²SCAN single point with independent-particle optics, 2 runs (22 atoms, 60 k-points): 17 s (1 k-point for the optics, 61 empty bands) and 15 min (90 empty bands) on 4 vCPUs (AMD EPYC).", "Together these used 70 vCPU-minutes."]}}